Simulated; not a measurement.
{"formula": "ScHf6N8", "space_group": "Fm-3m", "property": "shifts of the vibrations at Γ with pressure", "method": {"name": "harmonic modes at Γ, from force constants by perturbation theory in r²SCAN, in cells with 2% less and more volume, with the shape and atoms relaxed", "program": "The DFT code, with our own scripts for the modes and their slopes", "known_error": "In our only test on a metal, Sb, the slope was nearly twice the measured one, while in 14 insulators without moments, half of 62 measured slopes, all under 10 cm⁻¹ per GPa, were met within 0.4."}, "notes": ["A Grüneisen parameter is −d ln ν/d ln V, and a slope is that times the frequency over the bulk modulus, both at zero pressure and 0 K.", "In our tests, two codes' Grüneisen parameters differed by up to 0.15 for lines above 170 cm⁻¹, and mostly by up to 0.4 for those from 90 to 150, and none under 90 was compared. For a line near 90 cm⁻¹ that pressure softens fast, they were −5.9 and −4.4.", "In our tests on 20 non-magnetic metals in r²SCAN, 1.5 times the k-points along each axis changed the highest line's Grüneisen parameter by 3% or less in 18, and by 10 and 14% in the other two.", "The k-points can move a metal's low modes far: in our tests a denser mesh raised one by half in one metal, and made a large imaginary one real in another.", "The values leave out spin–orbit coupling."], "caution": "Some of these results are doubtful; see the notes after them.", "values": {"highest_mode_slope_cm-1_per_GPa": 3.8, "highest_mode_gruneisen_parameter": 1.54, "least_gruneisen_parameter_of_modes_from_50_cm-1": 0.55, "modes": [{"frequency_cm-1": 79, "symmetry": "T2u", "allowed_in": "neither Raman nor infrared", "gruneisen_parameter": 3.9, "slope_cm-1_per_GPa": 1.2, "kinetic_energy_and_motion": "Hf 100%"}, {"frequency_cm-1": 139, "symmetry": "T2u", "allowed_in": "neither Raman nor infrared", "gruneisen_parameter": 2.1, "slope_cm-1_per_GPa": 1.1, "kinetic_energy_and_motion": "Hf 100%"}, {"frequency_cm-1": 142, "symmetry": "Eu", "allowed_in": "neither Raman nor infrared", "gruneisen_parameter": 2.0, "slope_cm-1_per_GPa": 1.1, "kinetic_energy_and_motion": "Hf 100%"}, {"frequency_cm-1": 177, "symmetry": "T1u", "allowed_in": "infrared", "gruneisen_parameter": 1.85, "slope_cm-1_per_GPa": 1.3, "kinetic_energy_and_motion": "Hf 91%"}, {"frequency_cm-1": 186, "symmetry": "T1u", "allowed_in": "infrared", "gruneisen_parameter": 1.9, "slope_cm-1_per_GPa": 1.4, "kinetic_energy_and_motion": "Hf 95%"}, {"frequency_cm-1": 249, "symmetry": "A2u", "allowed_in": "neither Raman nor infrared", "gruneisen_parameter": 1.38, "slope_cm-1_per_GPa": 1.4, "kinetic_energy_and_motion": "Hf 100%"}, {"frequency_cm-1": 320, "symmetry": "T1u", "allowed_in": "infrared", "gruneisen_parameter": 1.19, "slope_cm-1_per_GPa": 1.5, "kinetic_energy_and_motion": "Sc 54%, N 27%, Hf 19%"}, {"frequency_cm-1": 441, "symmetry": "T1u", "allowed_in": "infrared", "gruneisen_parameter": 1.48, "slope_cm-1_per_GPa": 2.6, "kinetic_energy_and_motion": "N 66%, Sc 28%"}, {"frequency_cm-1": 472, "symmetry": "Eg", "allowed_in": "Raman", "gruneisen_parameter": 0.55, "slope_cm-1_per_GPa": 1.0, "kinetic_energy_and_motion": "N 100%; stretches Sc–N"}, {"frequency_cm-1": 472, "symmetry": "T2u", "allowed_in": "neither Raman nor infrared", "gruneisen_parameter": 2.1, "slope_cm-1_per_GPa": 3.9, "kinetic_energy_and_motion": "N 100%; stretches Hf–N"}, {"frequency_cm-1": 486, "symmetry": "T1g", "allowed_in": "neither Raman nor infrared", "gruneisen_parameter": 2.21, "slope_cm-1_per_GPa": 4.3, "kinetic_energy_and_motion": "N 100%; stretches Hf–N"}, {"frequency_cm-1": 516, "symmetry": "T1u", "allowed_in": "infrared", "gruneisen_parameter": 1.32, "slope_cm-1_per_GPa": 2.7, "kinetic_energy_and_motion": "N 97%; stretches Hf–N"}, {"frequency_cm-1": 552, "symmetry": "T1u", "allowed_in": "infrared", "gruneisen_parameter": 1.45, "slope_cm-1_per_GPa": 3.2, "kinetic_energy_and_motion": "N 99%; stretches Hf–N"}, {"frequency_cm-1": 560, "symmetry": "T2g", "allowed_in": "Raman", "gruneisen_parameter": 1.69, "slope_cm-1_per_GPa": 3.7, "kinetic_energy_and_motion": "N 100%; stretches Hf–N"}, {"frequency_cm-1": 603, "symmetry": "A1g", "allowed_in": "Raman", "gruneisen_parameter": 0.55, "slope_cm-1_per_GPa": 1.3, "kinetic_energy_and_motion": "N 100%; stretches Sc–N"}, {"frequency_cm-1": 632, "symmetry": "T2g", "allowed_in": "Raman", "gruneisen_parameter": 1.54, "slope_cm-1_per_GPa": 3.8, "kinetic_energy_and_motion": "N 100%; stretches Hf–N"}], "bulk_modulus_GPa": 253}, "structure": {"cell": {"a": 8.97}, "sites": [["Sc", "4a", 0, 0, 0], ["Hf", "24d", 0, 0.25, 0.25], ["N", "8c", 0.25, 0.25, 0.25], ["N", "24e", 0.2425, 0, 0]], "relaxed_in": "r²SCAN", "starting_structure": "a calculated one from the Alexandria database"}, "ground_state": {"method": "r²SCAN", "program": "dft", "energy_above_hull_meV_per_atom": 28, "magnetic_order": "none"}, "notes_on_the_results": {"notes": ["If it's really a metal, free electrons largely hide the infrared lines.", "A separate calculation of its harmonic spectrum, by frozen waves, found no imaginary mode at its own wavevectors."]}, "run_times": {"this_property": ["r²SCAN relaxation in a fixed cell, 3 runs (15 atoms, 8×8×8 k-mesh): from 7 s to 15 s (both of those: 3 steps) on 16 vCPUs (AMD EPYC), summing to 30 s.", "r²SCAN DFPT Γ-point phonons with their ground state, 3 runs (15 atoms, 8×8×8 k-mesh): 17 to 34 min each on 16 vCPUs, summing to 70 min.", "Together these used 19 vCPU-hours."]}}